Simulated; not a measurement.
{"formula": "Mg3N2", "space_group": "Ia-3", "property": "electric field gradients and quadrupole couplings", "method": {"name": "r²SCAN", "program": "dft", "known_error": "In our tests on 74 crystals, 83 quadrupole couplings of various elements lay typically 10% from the measured ones, and within 25% four times in five, though small ones can be far off."}, "notes": ["The gradients are for atoms at rest. Vzz is the tensor's principal value of largest size. A coupling is the size of eQVzz/h, for the isotope's tabulated quadrupole moment Q (Stone, IAEA, INDC(NDS)-0833, 2021). A site's number counts its element's sites in the structure's order.", "The remaining notes are on the crystal's structure and ground state.", "The gap in r²SCAN is typically 20 to 30% too narrow, by our tests."], "values": {"sites": {"Mg": {"Vzz_1e21_V_per_m2": -1.9, "asymmetry": 0.43, "isotope": "25Mg", "quadrupole_coupling_size_MHz": 9.16, "highest_NQR_line_MHz": 2.66}, "N1": {"Vzz_1e21_V_per_m2": 1.46, "asymmetry": 0.0, "Vzz_axis": "along ⟨111⟩", "isotope": "14N", "quadrupole_coupling_size_MHz": 0.722, "highest_NQR_line_MHz": 0.542}, "N2": {"Vzz_1e21_V_per_m2": -0.7, "asymmetry": 0.42, "Vzz_axis": "at 46° to its shortest bond (to Mg)", "isotope": "14N", "quadrupole_coupling_size_MHz": 0.347, "highest_NQR_line_MHz": 0.296}}}, "structure": {"cell": {"a": 9.932}, "sites": [["Mg", "48e", 0.0978, 0.139, 0.6322], ["N", "8a", 0, 0, 0], ["N", "24d", 0.2808, 0, 0.25]], "relaxed_in": "r²SCAN", "starting_structure": "a calculated one from the Materials Project"}, "ground_state": {"method": "r²SCAN", "program": "dft", "energy_above_hull_meV_per_atom": 0, "magnetic_order": "none"}, "notes_on_the_results": {"notes": ["By Löwdin's projections, N1's p orbital along the axis of Vzz holds 1.67 electrons, and the two across it 1.71 each on average; N2's p orbital along the axis of Vzz holds 1.71 electrons, and the two across it 1.69 each on average. These counts move charge from anions to cations, so they compare only between sites with like neighbours, and to about 0.03 electron. So small an imbalance says little about the gradient."]}, "run_times": {"this_property": ["r²SCAN single point with electric field gradients (40 atoms, 5×5×5 k-mesh): 7 s on 16 vCPUs (Intel Xeon).", "r²SCAN single point (40 atoms, 5×5×5 k-mesh): 11 s on 16 vCPUs (AMD EPYC).", "Together these used 4.8 vCPU-minutes."]}}